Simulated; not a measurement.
{"formula": "C7H6Cl2O3S", "space_group": "P-1", "property": "effective masses", "method": {"name": "r²SCAN+rVV10 without spin–orbit coupling or phonons, as the bare bands' conductivity masses, averaged over each edge's carriers at 300 K", "program": "The DFT code and BoltzTraP2 26.3.1"}, "notes": ["A carrier's mass is the harmonic mean over directions.", "The distance to the next band is the least at one k-point, among the states within 0.1 eV of the edge.", "Values are capped at 50 mₑ. A heavier mass is only rough, and the interpolation's noise can make it far too light.", "Coordinates of k are in the reciprocal axes of the conventional cell.", "The remaining notes are on the crystal's structure and ground state.", "In a crystal of molecules, the gap in r²SCAN+rVV10 was typically 35 to 45% narrower than by G₀W₀ in our tests."], "structure": {"cell": {"a": 6.084, "b": 8.031, "c": 10.243, "alpha": 74.56, "beta": 77.97, "gamma": 71.21}, "sites": [["C", "2i", 0.0438, 0.4912, 0.2312], ["C", "2i", 0.107, 0.622, 0.1015], ["C", "2i", 0.1101, 0.1696, 0.3598], ["C", "2i", 0.1256, 0.5915, 0.3159], ["C", "2i", 0.1531, 0.7408, 0.1835], ["C", "2i", 0.2026, 0.2989, 0.2414], ["C", "2i", 0.4442, 0.303, 0.2586], ["H", "2i", 0.0013, 0.3548, 0.6028], ["H", "2i", 0.1426, 0.5008, 0.7472], ["H", "2i", 0.192, 0.9286, 0.4669], ["H", "2i", 0.2126, 0.2511, 0.1489], ["H", "2i", 0.4455, 0.8294, 0.6998], ["H", "2i", 0.4648, 0.64, 0.838], ["O", "2i", 0.0921, 0.7907, 0.5816], ["O", "2i", 0.1362, 0.6264, 0.9819], ["O", "2i", 0.2639, 0.0136, 0.3908], ["S", "2i", 0.3874, 0.4429, 0.3823], ["Cl", "2i", 0.0875, 0.0608, 0.8149], ["Cl", "2i", 0.4218, 0.7937, 0.1289]], "relaxed_in": "r²SCAN+rVV10", "starting_structure": "a measured one from the Crystallography Open Database"}, "values": {"electron_mass_mₑ": 9.9, "electron_masses_by_direction_mₑ": {"at 20° from a": 6.4, "at 17° from the normal to the ac plane": 11, "at 16° from the normal to the ab plane": 17}, "electron_density_of_states_mass_mₑ": 9.1, "effective_density_of_conduction_states_at_300_K_per_cm3": 6.8e+20, "conduction_bottom_at": "near k = (0.42, 0.23, 0.57)", "distance_to_the_next_conduction_band_eV": 0.01, "hole_mass_mₑ": 7.6, "hole_masses_by_direction_mₑ": {"at 19° from [10−1]": 4.3, "at 10° from [101]": 6.5, "at 2° from the normal to the ac plane": "over 50"}, "hole_density_of_states_mass_mₑ": 8.1, "effective_density_of_valence_states_at_300_K_per_cm3": 5.8e+20, "valence_top_at": "zone-boundary point k = (0, 0.5, 0.5)", "distance_to_the_next_valence_band_eV": 0.21}, "ground_state": {"method": "r²SCAN+rVV10", "program": "dft", "energy_above_hull_meV_per_atom": 278, "magnetic_order": "none"}, "notes_on_the_results": {"notes": ["Holes, whose edge lies at the zone-boundary point k = (0, 0.5, 0.5): 4.29 mₑ at 19° from [10−1], 6.54 at 10° from [101] and 110 at 2° from the normal to the ac plane, with a harmonic mean of 7.58. Their density-of-states mass, with all bands and valleys, is 8.09 mₑ. At the edge's own wavevector, the next band lies 0.46 eV lower. Among the states within 0.1 eV of the edge, that vertical distance falls to about 0.21 eV."], "on_the_method": {"known_error": "We have no test on crystals of molecules or on bands as narrow as its electrons' and holes', whose masses depend strongly on the functional, and whose real carriers often hop as small polarons."}}, "run_times": {"this_property": ["r²SCAN+rVV10 single point with band energies, 6 runs (38 atoms, 24 k-points): from 6 s (bands at 1 k-point) to 35 s (bands at 320 k-points) on 16 vCPUs (AMD EPYC), summing to 1.9 min.", "BoltzTraP2, band interpolation and Boltzmann transport (38 atoms, 4 bands, 370 irreducible k-points): 4 s on 4 vCPUs (AMD EPYC).", "Together these used 30 vCPU-minutes."]}}